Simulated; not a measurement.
{"kind": "the pinning of a ferroelectric domain wall by a point defect", "material": "AlN", "phase": "wurtzite (P6₃mc), whose non-polar parent has flat hexagonal layers. That phase is assumed, and needn't be the stable one, nor switch in practice", "condition": "on its own relaxed lattice", "wall": "180° wall on (10-10), the zigzag inversion boundary IDB*", "defect": "Sc in place of Al, neutral", "site": "at (0.333, 0.667, 0) of the non-polar parent's cell", "method": "Plane-wave PAW DFT at 0 K, with no applied field and no zero-point energy, in our DFT code, whose builds are named with the runs below. The main method is r²SCAN+rVV10, on whose forces the structures were relaxed. The periodic cell has 216 sites and two walls, and is 24 Å long. Its vectors are held at the clean cell's, midway through a step. The defect repeats every 9.3 Å along the wall, one to 93 Å², and every energy is for that area. One wall was put at 4 places, 2.7 Å apart. At each, the defect began on its own site, wherever the switching had carried that, and its diffusion wasn't searched. Deep in a domain the defect lies 7.2 Å or more from either wall. Each time DFT relaxed it, the learned potential PET-MAD then relaxed 11 shaken copies, and DFT tried the lowest other forms that it found, and those from the wall's other places, if any. A wall's stated distance leaves out any slide or lean of under a fifth of a step. At its lowest place, the host's moves and any empty site count from a clean cell whose wall lies only about there, which can shift them by 0.1 Å or more. A climbing elastic band joins each place to the next. It began on the clean wall's path, and on another too where PET-MAD found a lower one from other orders of the moving rows. The wall was held flat, so that all the rows of atoms in one plane reverse together, and PET-MAD proposed the band's steps. A wall that moves row by row meets lower barriers. The values in r²SCAN, PBEsol, LDA and HSE06 are single points on the main method's structures, stretched to each one's own lattice, which tend to agree better than separate relaxations would. Our DFT code's energies are on a shifted 2×2×1 k-mesh, at a cutoff of 540 eV (510 in HSE06). Its search for lower electronic states was on for each of those points, which were closed shells, without spin.", "numerical_checks": "For 55 cases in AlN, GaN and ZnO, a cell of 1.5 or 2 times the area, with longer columns, changed 54 bindings by 0.012 eV on average (7% of their mean size, and 0.15 eV at most, though some under 0.04 eV rose by half or more), and one by 0.22 eV, or 46% (GaN's N vacancy with a charge of +3, which took another form in the wider cell). But the barrier through the defect, less the clean wall's, fell in 46 of the 47 that have one, on average by about 100% of its mean size, and in nine enough to change its sign. For three defects in PbTiO₃, at 2.25 times the area, those two changes were 27% and 87%. For six at HfO₂'s Pbca wall, at twice the area, they were 7% and 104%, and for a charged vacancy the second changed sign. At another of HfO₂'s (010) walls three bindings fell by 8 to 38%, most for a charged vacancy that had held the wall partway through a step. So barriers, and such bindings, hold only for the cell that is named. Other walls of fluorites, and the niobates, hadn't been compared so. In 16 cases VASP's bindings on the same structures differed by 4% on average. Three times as many shaken copies changed none of 15 defects in AlN, HfO₂ and PbTiO₃ by over 1 meV, but shakes can miss a lower form altogether. Only fluorites can have had such starts, and the method says if they did. ", "series": ["The 180° wall on (10-10), the zigzag inversion boundary IDB*, in AlN, on its own relaxed lattice, with a defect at (0.333, 0.667, 0) of the non-polar parent's cell, in a supercell of 216 sites, changing the defect", "The 180° wall on (10-10), the zigzag inversion boundary IDB*, in AlN, with Sc in place of Al, neutral, at (0.333, 0.667, 0) of the non-polar parent's cell, changing the biaxial strain", "The 180° wall on (10-10), the zigzag inversion boundary IDB*, in AlN, with Sc in place of Al, neutral, at (0.333, 0.667, 0) of the non-polar parent's cell, changing the cell's width"], "lab_check": "No measured barrier or binding energy was found, nor any directly measured wall energy, so those are unchecked. The main method met five of six marks on walls' structure and gap, which were set beforehand. At GaN's (10-10) wall one domain's Ga layers lie 7.5 pm along c from the other's N layers, against a measured 8 ± 1 (7% less), and the wall expands by 4.7 pm, against 0 ± 4, which is the miss (1.7% of the planes' spacing; Labat et al., doi:10.1021/acsnano.5b03857). That plane is lower than (11-20), as is seen. The gap there is unchanged within 0.4%, where luminescence suggests a fall of 0.55% (arXiv:1607.04036). That met its mark only barely, so small changes of a gap shouldn't be trusted. In GaN with 31% Sc, the steps between facing columns are 2% larger for the metals, and 15% smaller for N, than those imaged in a film that its authors modelled at that share (arXiv:2312.08645).", "frame": "The wall lies in the xy plane, with the domain A above it and B below, and a step moves it upwards, so that B grows. From the non-polar parent, A's cations are shifted against its anions towards +x, and B's towards −x, and at a 90° wall both towards +z as well. A row is a line of atoms along x.", "meanings": "The binding energy is how far the lowest of the wall's places lies below the defect deep in the domain that it prefers. It's about zero or negative for a defect that repels the wall. The highest climb is the largest rise from any place to a later one as the wall passes, where steps beyond those calculated are taken to have the clean barrier.", "binding_energy_eV": {"r²SCAN+rVV10": 0.077, "r²SCAN": 0.071, "PBEsol": 0.086, "LDA": 0.092, "HSE06": 0.08}, "energy_deep_in_B_less_that_deep_in_A_eV": {"r²SCAN+rVV10": 0.0, "r²SCAN": 0.0, "PBEsol": 0.0, "LDA": 0.0, "HSE06": 0.0}, "clean_wall's_barrier_eV": {"r²SCAN+rVV10": 3.109, "r²SCAN": 3.11, "PBEsol": 2.868, "LDA": 2.976, "HSE06": 3.071}, "barrier_of_the_step_through_the_defect_upwards_and_downwards_eV": {"r²SCAN+rVV10": [3.199, 3.077], "r²SCAN": [3.205, 3.089], "PBEsol": [2.928, 2.813], "LDA": [3.033, 2.91], "HSE06": [3.161, 3.044]}, "highest_climb_to_pass_the_defect_upwards_and_downwards_eV": {"r²SCAN+rVV10": [3.203, 3.19], "r²SCAN": [3.205, 3.184], "PBEsol": [2.971, 2.954], "LDA": [3.086, 3.07], "HSE06": [3.167, 3.15]}, "agreement": "The methods agree on the sign of the defect's binding energy to the wall, and span 23% of the largest value. The methods include one that is about zero for the barrier of the step through the defect, as the mean of its two directions, less the clean wall's, and span 114% of the largest value. The methods agree on the sign of the highest climb to pass the defect, in the harder direction, less the clean wall's barrier, and span 14% of the largest value.", "as_the_wall_passes": {"states": ["defect deep in A", "wall 3.6 Å below the defect", "top of band 1", "wall 0.9 Å below the defect", "top of band 2", "wall 1.8 Å above the defect", "top of band 3", "wall 4.5 Å above the defect", "defect deep in B"], "energies_eV": {"r²SCAN+rVV10": [0.0, -0.014, 3.114, -0.077, 3.122, 0.045, 3.126, 0.004, 0.0], "r²SCAN": [0.0, -0.014, 3.112, -0.071, 3.133, 0.045, 3.126, 0.004, 0.0], "PBEsol": [0.0, -0.01, 2.867, -0.086, 2.842, 0.028, 2.885, 0.003, 0.0], "LDA": [0.0, -0.011, 2.978, -0.092, 2.942, 0.032, 2.994, 0.004, 0.0], "HSE06": [0.0, -0.012, 3.062, -0.08, 3.081, 0.037, 3.087, 0.004, 0.0]}}, "in_r²SCAN+rVV10": {"clean_wall_energy_mJ_per_m2": 257, "single_domain": {"lattice_Å": {"a": 3.104, "c": 4.973}, "change_of_polarisation_as_the_wall_passes_by_Berry_phases_µC_per_cm2": 269.7}, "deep_in_A": {"Sc in place of Al": {"distances_to_the_nearest_counter_ions_Å": [2.03, 2.03, 2.04, 2.07, 2.96], "Bader_charge": 1.88}, "furthest_move_of_a_host_atom": "N, by 0.18 Å"}, "deep_in_B": {"Sc in place of Al": {"distances_to_the_nearest_counter_ions_Å": [2.03, 2.03, 2.04, 2.07, 2.96], "Bader_charge": 1.88}, "furthest_move_of_a_host_atom": "N, by 0.18 Å"}, "at_the_lowest_of_the_wall's_places": {"Sc in place of Al": {"distances_to_the_nearest_counter_ions_Å": [2.02, 2.02, 2.03, 2.12, 2.8], "Bader_charge": 1.88}, "furthest_move_of_a_host_atom": "N, by 0.18 Å"}}, "from_the_last_filled_level_to_the_first_empty_one_on_the_k-mesh_deep_in_A_deep_in_B_and_at_the_lowest_place_eV": {"r²SCAN+rVV10": [5.36, 5.36, 5.08], "HSE06": [6.25, 6.24, 6.03], "with_the_walls_and_no_defect": {"r²SCAN+rVV10": 5.5, "HSE06": 6.26}}, "structure_in_r²SCAN+rVV10": {"about": "The atoms within 3.9 Å of the defect at the lowest of the wall's places, in Å from it.", "atoms": ["Sc 0.000 0.000 0.000", "N -0.475 1.699 0.992", "N -0.476 -1.699 0.992", "N 0.097 0.001 -2.032", "N 2.124 0.000 -0.016", "Al 1.998 0.001 -1.894", "N -2.805 0.000 0.023", "Al -2.340 -1.600 0.926", "Al -2.340 1.601 0.926", "Al 0.169 -3.133 0.034", "Al 0.169 3.133 0.034", "Al 0.173 -1.580 2.731", "Al 0.173 1.581 2.731", "Al 2.668 -1.546 0.879", "Al 2.667 1.547 0.879", "Al -0.510 -1.573 -2.778", "Al -0.511 1.574 -2.778", "Al -2.965 0.001 -1.872", "N 0.070 -3.099 -1.855", "N -0.418 0.001 3.588", "N 0.070 3.100 -1.855", "N 2.072 -1.553 2.685", "N 2.071 1.554 2.685", "N 2.090 -3.104 0.017", "N 2.090 3.105 0.017"]}, "run_times": ["r²SCAN+rVV10 relaxation of the unit cell in our DFT code, with starts or steps proposed by the learned potential PET-MAD, and its Berry phases (4 atoms): 26 s on 8 vCPUs (AMD EPYC).", "r²SCAN+rVV10 relaxations and elastic bands of a clean wall in our DFT code, with starts or steps proposed by the learned potential PET-MAD (36 atoms): 259 s on 8 vCPUs (AMD EPYC).", "r²SCAN+rVV10 single points in our DFT code, with a search for lower electronic states, 3 runs (36 to 216 atoms): 39 to 1,119 s each on 8 vCPUs (AMD EPYC).", "r²SCAN+rVV10 relaxations and elastic bands of the clean wall in the defect's cell, in our DFT code, with starts or steps proposed by the learned potential PET-MAD (216 atoms): 1,138 s on 16 vCPUs (AMD EPYC).", "r²SCAN+rVV10 relaxations of the defect with the wall at one place, in our DFT code, with starts or steps proposed by the learned potential PET-MAD, 6 runs (216 atoms): 121 to 135 s each on 8 vCPUs (AMD EPYC).", "r²SCAN+rVV10 relaxations in our DFT code, where the defect's forms at the wall's places differed, from each other's: 6 s on 8 vCPUs (AMD EPYC).", "r²SCAN+rVV10 elastic bands of one step of the wall, in our DFT code, with starts or steps proposed by the learned potential PET-MAD, 3 runs (216 atoms): 778 to 1,021 s each on 8 vCPUs (AMD EPYC).", "r²SCAN relaxation of the unit cell in our DFT code, with starts or steps proposed by the learned potential PET-MAD, and its Berry phases (4 atoms): 22 s on 8 vCPUs (AMD EPYC).", "r²SCAN single points in our DFT code, with a search for lower electronic states, 2 runs (216 atoms): 166 to 782 s each on 8 vCPUs (AMD EPYC).", "PBEsol relaxation of the unit cell in our DFT code, with starts or steps proposed by the learned potential PET-MAD, and its Berry phases (4 atoms): 20 s on 8 vCPUs (AMD EPYC).", "PBEsol single points in our DFT code, with a search for lower electronic states, 2 runs (216 atoms): 149 to 210 s each on 8 vCPUs (AMD EPYC).", "LDA relaxation of the unit cell in our DFT code, with starts or steps proposed by the learned potential PET-MAD, and its Berry phases (4 atoms): 17 s on 8 vCPUs (AMD EPYC).", "LDA single points in our DFT code, with a search for lower electronic states, 2 runs (216 atoms): 111 to 216 s each on 8 vCPUs (AMD EPYC).", "HSE06 relaxation of the unit cell in our DFT code, with starts or steps proposed by the learned potential PET-MAD (4 atoms): 19 s on 8 vCPUs (AMD EPYC).", "HSE06 single points in our DFT code, with a search for lower electronic states, 2 runs (216 atoms): 57 to 105 s each on one H200."]}